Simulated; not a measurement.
{"formula": "La2BiF11", "space_group": "Ibam", "property": "band gap under pressure", "method": {"name": "r²SCAN, from cells of slightly less and more volume with the shape and atoms relaxed, at 0 K", "program": "dft", "known_error": "In our tests of r²SCAN on nine mostly stiff crystals without moments, the gap's dE/d ln V was on average 1.0 eV from the measured one and its dE/dP 7 meV per GPa, though a soft crystal's error per GPa can be many times that."}, "notes": ["The slopes leave out spin–orbit coupling, which can change them.", "The remaining notes are on the crystal's structure and ground state.", "The gap of a halide in r²SCAN is typically 25 to 35% too narrow, by our tests."], "caution": "Some of these results are doubtful; see the notes after them.", "values": {"gap_slope_with_pressure_meV_per_GPa": null, "gap_slope_with_log_volume_eV": null, "least_direct_gap_slope_with_log_volume_eV": null, "hydrostatic_bulk_modulus_GPa": 62.9}, "structure": {"cell": {"a": 8.489, "b": 10.727, "c": 10.908}, "sites": [["La", "8j", 0.1418, 0.3175, 0], ["Bi", "4a", 0, 0, 0.25], ["F", "4d", 0.5, 0, 0], ["F", "8j", 0.1257, 0.7168, 0], ["F", "16k", 0.0857, 0.1558, 0.1514], ["F", "16k", 0.1909, 0.062, 0.3566]], "relaxed_in": "r²SCAN", "starting_structure": "a calculated one from the Alexandria database"}, "ground_state": {"method": "r²SCAN", "program": "dft", "energy_above_hull_meV_per_atom": 93, "band_gap_eV": 2.21, "band_gap_with_spin_orbit_eV": 2.25, "magnetic_order": "none"}, "notes_on_the_results": {"notes": ["With 2% less and more volume (steps of 0.02 in ln V), and the shape and atoms relaxed, the pressure changes by +1.30 and −1.22 GPa, which is a bulk modulus of 62.9 GPa. Each 1% of volume changes a by 0.24%, b by 0.01% and c by 0.74%.", "The r²SCAN gap changes by +4 meV when squeezed and by −17 meV when stretched. Those make no single slope. The squeezed side alone gives a dE/d ln V of −0.22 eV and the stretched side −0.83, and neither counts as a result.", "The least direct gap changes by +4 meV when squeezed and by +4 meV when stretched. Those make no single slope. The squeezed side alone gives a dE/d ln V of −0.22 eV and the stretched side 0.21, and neither counts as a result.", "Its elastic constants didn't settle whether the structure is mechanically stable, and these results are for it with its symmetry kept."]}, "run_times": {"this_property": ["r²SCAN relaxation in a fixed cell, 6 runs (28 atoms, 96 k-points): from 24 s (2 steps) to 69 s (5 steps) on 16 vCPUs (Intel Xeon), summing to 4.1 min.", "r²SCAN single point with band energies, 3 runs (28 atoms, 3×3×3 k-mesh): from 16 s (bands at 41 k-points) to 29 s (bands at 40 k-points) on 16 vCPUs (Intel Xeon), summing to 70 s.", "Together these used 84 vCPU-minutes."]}}